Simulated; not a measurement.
{"formula": "Tl2Sc2PaSe6", "space_group": "C2/m", "property": "electric field gradients and quadrupole couplings", "method": {"name": "r²SCAN+rVV10", "program": "dft", "known_error": "In our tests on 74 crystals, none a known magnet or with a U, 83 quadrupole couplings lay typically 10% from the measured ones, but small ones can be far off, and in four salts with nearly degenerate d orbitals Fe's Mössbauer splittings were mostly 1.6 to 3 times too large."}, "notes": ["The gradients are for atoms at rest. Vzz is the tensor's principal value of largest size. A coupling is the size of eQVzz/h, for the isotope's tabulated quadrupole moment Q (Stone, IAEA, INDC(NDS)-0833, 2021). A site's number counts its element's sites in the structure's order.", "Spin–orbit coupling is left out, which can move the gradients at and beside Tl and Pa. In our tests it moved some heavy elements' by next to nothing, and Bi's in Bi₂Se₃ by over half.", "We haven't compared a gradient at Tl with measurement, so the known error doesn't cover it.", "The gradients are those of the magnetic state, whose order, uneven filling of the orbitals or slight distortion can give a site a gradient or an asymmetry that the structure's symmetry forbids. Where it makes a site's atoms differ, the largest is given. An NQR line leaves out the hyperfine field of that order, which would split it.", "The remaining notes are on the crystal's structure and ground state.", "Few compounds of Pa have been made, so a missing competing phase is likelier than usual.", "A partly filled 5f shell has several states in r²SCAN, and a calculation can end in one that is up to 0.1 eV per atom above the lowest, with another gap and another ranking of the magnetic orders.", "r²SCAN puts the filled 5f levels of protactinium too high and the empty ones too low, so the real gap may be much wider than r²SCAN's.", "With spin–orbit coupling a gap in r²SCAN+rVV10 is usually too narrow, so it needn't be nearer the real one than the gap without.", "r²SCAN+rVV10 can choose the wrong magnetic order, or give one to a crystal that really has none."], "caution": "The crystal's structure or ground state is in some doubt; see the notes after the results.", "values": {"sites": {"Tl": {"Vzz_1e21_V_per_m2": -7.64, "asymmetry": 0.08}, "Sc": {"Vzz_1e21_V_per_m2": 0.26, "asymmetry": 0.28, "Vzz_axis": "towards a neighbouring Se", "isotope": "45Sc", "quadrupole_coupling_size_MHz": 1.38, "highest_NQR_line_MHz": 0.293}, "Pa": {"Vzz_1e21_V_per_m2": null}, "Se1": {"Vzz_1e21_V_per_m2": -7.48, "asymmetry": 0.2}, "Se2": {"Vzz_1e21_V_per_m2": 4.18, "asymmetry": 0.76}}}, "structure": {"cell": {"a": 6.892, "b": 12.003, "c": 8.04, "beta": 106.33}, "sites": [["Tl", "4g", 0, 0.1628, 0], ["Sc", "4h", 0, 0.3326, 0.5], ["Pa", "2c", 0, 0, 0.5], ["Se", "4i", 0.2832, 0, 0.3005], ["Se", "8j", 0.2378, 0.173, 0.6993]], "relaxed_in": "r²SCAN+rVV10", "starting_structure": "a calculated one from the Alexandria database"}, "ground_state": {"method": "r²SCAN+rVV10", "program": "dft", "energy_above_hull_meV_per_atom": 24, "magnetic_order": "antiferromagnetic"}, "notes_on_the_results": {"notes": ["In 10²¹ V/m², Vzz comes out as +9.52 (asymmetry 0.34) at Pa. That isn't given as a value, since the f shell may be partly filled, and this calculation can't be relied on for which of its orbitals are filled.", "The remaining notes are on the crystal's structure and ground state.", "The ground state's moments on protactinium are the spins alone, without the orbital moments that spin–orbit coupling brings. The real moments on protactinium, and their order, may be quite different, or they may vanish.", "The ground state's band edges weren't searched for again with spin–orbit coupling, so its gap with that may be too wide."]}, "run_times": {"this_property": ["r²SCAN+rVV10 single point with electric field gradients (22 atoms, 72 k-points, spin-polarised): 65 s on 16 vCPUs (AMD EPYC)."]}}